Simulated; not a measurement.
{"material": "amorphous Zr₆₇B₁₉La₁₄", "nominal_atomic_percent": {"B": 19.0, "La": 14.0, "Zr": 67.0}, "how_its_cells_were_made": "The learned potential PET-MAD-S 1.6 cooled 6 melts of about 100 atoms (starting temperature 4000 to 4500 K) at 110 to 120 K/ps, with its pressure corrected to DFT's, to 45% of their starting temperature, and then to 300 K in a few ps. VASP, in r²SCAN at one k-point, without spin, then relaxed each glass's atoms and volume at 0 K. So fast a quench leaves more disorder than a real glass has, and the composition may really crystallise or unmix.", "cell": "Number 1 of 6. One cell's values scatter about the glass's.", "atoms_in_the_cell": {"B": 18, "La": 14, "Zr": 65}, "structure": {"method": "A learned potential's quench, relaxed in r²SCAN by VASP.", "cubic_cell_side_angstrom": 12.842, "positions_angstrom": {"B": [[10.98, 9.48, 10.23], [8.39, 1.89, 11.38], [7.96, 10.54, 7.48], [1.04, 3.95, 4.5], [1.77, 9.94, 9.6], [10.31, 6.91, 2.79], [3.0, 10.74, 5.06], [3.79, 2.2, 7.19], [0.73, 12.81, 5.89], [1.49, 11.21, 5.89], [9.61, 10.67, 1.22], [8.2, 7.12, 6.88], [4.54, 7.28, 11.9], [2.38, 8.34, 9.46], [9.27, 7.85, 3.73], [4.56, 3.05, 3.64], [4.61, 2.08, 10.34], [9.18, 3.76, 2.82]], "La": [[2.83, 12.12, 12.56], [6.24, 10.63, 0.72], [5.96, 4.91, 6.88], [4.15, 7.87, 5.37], [12.56, 8.69, 8.03], [0.15, 4.33, 12.72], [4.04, 0.24, 2.93], [7.68, 10.53, 3.53], [8.6, 2.99, 7.55], [3.12, 0.04, 9.35], [12.76, 4.43, 9.44], [11.37, 1.31, 7.58], [1.94, 6.32, 7.32], [5.97, 0.34, 11.78]], "Zr": [[7.77, 5.88, 9.05], [12.51, 7.17, 1.7], [0.73, 1.56, 10.54], [2.42, 3.64, 2.38], [8.82, 8.33, 1.2], [9.71, 3.82, 10.69], [8.52, 12.56, 6.21], [10.42, 12.52, 3.26], [7.9, 5.98, 12.0], [5.62, 7.79, 1.28], [6.36, 8.64, 7.36], [3.56, 9.31, 11.34], [3.09, 0.22, 5.95], [4.82, 6.93, 9.47], [12.15, 4.38, 6.03], [9.18, 10.84, 11.39], [3.15, 2.77, 12.1], [8.28, 0.39, 9.43], [12.77, 11.11, 10.9], [9.36, 9.04, 5.99], [5.53, 11.16, 5.95], [1.1, 11.81, 3.48], [4.67, 5.47, 3.02], [10.26, 5.45, 0.64], [11.62, 12.05, 0.62], [11.71, 7.22, 4.81], [10.72, 1.02, 11.18], [6.37, 10.88, 9.29], [7.81, 5.83, 2.28], [11.72, 11.29, 5.66], [8.06, 3.28, 0.51], [0.22, 1.72, 4.18], [10.3, 11.18, 8.43], [6.91, 7.54, 4.48], [0.74, 11.85, 8.15], [6.58, 3.31, 10.47], [11.19, 9.14, 12.68], [3.47, 3.7, 9.08], [8.8, 8.68, 9.07], [7.86, 1.22, 2.98], [9.96, 2.42, 4.71], [11.72, 4.57, 3.16], [5.42, 2.5, 1.53], [5.07, 5.08, 12.66], [3.2, 3.66, 5.41], [3.15, 9.89, 7.57], [2.79, 7.01, 0.83], [1.29, 2.18, 7.21], [1.13, 9.16, 4.62], [0.88, 1.3, 0.95], [10.39, 6.26, 7.71], [2.57, 6.22, 10.83], [6.97, 3.75, 4.05], [8.76, 0.15, 0.5], [0.63, 8.2, 11.27], [10.71, 2.16, 1.61], [11.04, 9.57, 2.99], [5.81, 1.47, 5.38], [5.61, 1.17, 8.27], [3.6, 9.61, 2.93], [10.53, 6.86, 10.71], [1.67, 6.19, 3.87], [9.23, 5.65, 5.06], [6.67, 8.5, 11.27], [0.98, 9.84, 1.21]]}}, "density": {"method": "The volume that VASP's r²SCAN gave after the learned potential's quench.", "known_error": "Against 31 measured amorphous metals it was 3% high on average, and its root-mean-square error in a change was 9%.", "g_per_cm3": 6.33}, "resistivity": {"method": "Calculated by the Kubo–Greenwood formula, in r²SCAN without spin, by our plane-wave PAW DFT code, at 500 eV on a shifted 3×3×3 mesh. The formula's delta function is broadened to a half-width of 0.1 eV at 1/e of its height. The conductivity is averaged over the axes. The structure is VASP's relaxed one, with no thermal motion, so the temperature enters only by the Fermi function. Spin–orbit coupling, localisation beyond the cell, and a real sample's impurities, voids and surfaces are left out.", "known_error": "It narrowly missed our bar on 93 measured amorphous metals with under 40% of Mn, Fe and Co. It was about 10% low on average, and the root-mean-square error of the logarithm was 26% (32% among films), against 53% for one constant. By a split made afterwards, the 71 that are based on transition metals give 21% against 28%, with 83% of clearly different pairs in the right order, where our bar is 85%. All ten that measure over 300 µΩ cm came out at 0.4 to 0.7 of that. Only one of the 93 held nitrogen, and none was a boride or phosphide of an early transition metal.", "at_300_k_microohm_cm": 162.0, "at_other_broadenings_microohm_cm": {"0.05 eV": 168.0, "0.2 eV": 157.0, "0.4 eV": 156.0}, "notes_on_the_results": {"cautions": ["Among the checked alloys that were calculated at 100 to 200 µΩ cm, one constant did as well as this method (22%), so a small difference from another such alloy may not be real."]}}, "density_of_states": {"method": "Our sums over the same levels, in r²SCAN without spin, by our plane-wave PAW DFT code, each broadened by exp(−x²/s²) with s = 0.15 eV, and counting both spins.", "known_error": "It wasn't checked against measurements. A measured Sommerfeld coefficient is larger than the bare one, by the electrons' coupling to vibrations and spins.", "at_the_fermi_level_per_ev_and_atom": 0.96}, "run_times": ["r²SCAN ground state and Kubo–Greenwood sums in our DFT code (97 atoms): 307 s on 16 vCPUs (AMD EPYC)."]}